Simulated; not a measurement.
{"material": "amorphous Al₀.₆Nb₀.₄O₁.₉ on GaAs", "family": "amorphous insulators on silicon, germanium and other cubic channels", "design": {"channel": "GaAs", "host": "Al", "guest": "Nb", "share": 0.4, "nitrogen": 0}, "what": "band alignment of amorphous Al₀.₆Nb₀.₄O₁.₉ and GaAs(001), as the mean of 10 stacks", "method": "A stack is periodic, with two abrupt interfaces on GaAs(001), and has no native oxide, interlayer or hydrogen. No fixed charge is added. Both of the channel's faces end in Ga. The insulator has just enough extra anions to take the electrons of the faces' cut bonds. The insulator was melted and quenched between the faces by the learned potential PET-MAD, with every mass set to 25 u, under restraints that keep the channel whole, its back bonds free of anions, the anions apart and the film unpolarised. Then r²SCAN relaxed it for up to about eight steps at one k-point, with the channel's inner planes held, and lined up the two sides by the potentials at their atoms. The insulator's edges are medians over 6 cells of the glass alone, which PET-MAD quenched and r²SCAN relaxed. They are from PBE0 with 1/ε∞ of exact exchange, in one snapshot of PET-MAD's zero-point and 300 K vibrations. The channel's edges are HSE06's at r²SCAN's lattice, with the valence edge raised as spin–orbit coupling raises r²SCAN's. The code is our DFT code, but for the channel's lattice and spin–orbit shift and the glass's ε∞, which are VASP's. VASP is version 6.6.1, in our patched build r9 for the channel, and our patched build r10 for the permittivity. Stacks and cells of the glass are tested by their structures, with limits of our own, and those that fail are left out of the means. A stack fails if no chain of bonds leads through its insulator, if it holds a molecule of N₂, or if it partly crystallised. A cell of the glass fails for either of the last two reasons, and also counts as partly crystallised if neighbouring cations' bond-order vectors q₆ overlap by over 0.5 on average. One with a bond between two anions is also run in r²SCAN on 2×2×2 k-points, and fails unless it has a gap of at least 0.5 eV there. Any that fail several tests are counted under only one. The method's own check against measurements was made without these tests. In 5 of the 6 cells of the glass that count, the conduction edge passes over a different number of empty levels in the snapshot than at rest, so its shift with the vibrations is partly a change of level. PET-MAD gives forces in two ways, as the gradient of its energy and by a quicker direct prediction, which needn't agree with it. The glass alone was quenched with the gradient. The stacks, and the glasses in the method's own check against measurements, were quenched with the direct forces. On average, the middles of the stacks' films are 87% as dense as the glass. The optical permittivity is from r²SCAN in VASP.", "check_against_measurements": {"summary": "This method failed its check, against internal photoemission from one group on 12 channels and photoemission from seven groups on silicon. Between channels, a change in the insulator's conduction edge over the channel's valence edge was 0.68 eV off (root mean square), where 0.5 was allowed and predicting no change gives 0.70. A change of insulator was 0.69 eV off for electrons, against 0.64, and 0.87 for holes, against 0.92. Without silica, both were about twice as far off as predicting no change. Against internal photoemission, the conduction edges of insulators other than silica lay 0.5 eV too low on silicon, on average, and 0.5 eV too high on germanium. Barriers for holes were 0.7 eV too high on average, and Al₂O₃'s and HfO₂'s on silicon 0.9 to 2.3 eV too high. Nine of the alloy channels weren't compared, SiGe among them. The channel's gap, which the barrier for electrons subtracts, is unchecked, as are the density, the permittivity and the bonds.", "properties": {}}, "caveats": ["The potential feels no long-range field, and it sets where the ions near the interface end up, and so the interface's dipole. Melting eight pairs again in r²SCAN moved their mean barriers by up to 0.7 eV, and the standard errors leave that out.", "A stack has a gap if r²SCAN gives it over 0.3 eV at its one k-point. The others are averaged in, and the mean is unsound if they are the majority.", "By our own rule, a cell is partly crystallised if its cations' strongest Bragg peak is over half a perfect crystal's. Glassy ones have 0.15 to 0.4 of it, and some lie between.", "The hybrid's gaps of these glasses can miss those of real films by about 2 eV either way. Silica's is 9.9 eV against a measured 8.9 (Afanas'ev and Stesmans, 2000)."], "against_photoemission": "This very pair wasn't compared. In the check's Al₂O₃ on GaAs, the insulator's conduction edge over the channel's valence edge is 0.12 eV below one group's measured value, and the barrier for holes is 1.19 eV above what follows from that group's gap of the insulator. This design may miss by another amount.", "percent_of_stacks_with_a_gap": 100.0, "channel_gap_ev": 1.231, "values": {"electron_barrier_ev": 1.225, "hole_barrier_ev": 3.452, "insulator_gap_ev": 5.908, "density_g_cm3": 3.545, "optical_permittivity": 3.342}, "standard_errors_of_sampling": {"electron_barrier_ev": 0.1, "hole_barrier_ev": 0.09, "insulator_gap_ev": 0.071, "density_g_cm3": 0.051, "optical_permittivity": 0.037}, "standard_deviation_between_stacks_ev": 0.248, "with_the_glass_edges_from": {"r2scan": {"electron_barrier_ev": 0.408, "hole_barrier_ev": 2.153}, "hse06": {"electron_barrier_ev": 0.742, "hole_barrier_ev": 2.938}, "dielectric_dependent_pbe0_at_rest": {"electron_barrier_ev": 1.266, "hole_barrier_ev": 3.626}}, "tests_of_the_structures": {"stacks": {"calculated": 10, "passed": 10}, "cells_of_the_glass": {"calculated": 6, "passed": 6}}, "definitions": "The barrier for holes is the channel's valence edge less the insulator's, and that for electrons is the insulator's conduction edge less the channel's. By our own rule, the glass's valence edge passes over one filled level for every 20 anions, which in oxides usually puts it 0.2 to 0.7 eV under the highest, and with nitrogen can put it further. Its conduction edge passes over up to as many empty levels that are spread over fewer than ten atoms.", "run_times": ["r²SCAN and HSE06 on the channel's crystal in our DFT code (8 atoms): 46 s on 16 vCPUs (Intel Xeon).", "melt and quench of the insulator on the channel with PET-MAD, 10 runs (239 atoms): 715 to 1,659 s each on 16 vCPUs (AMD EPYC, Intel Xeon).", "r²SCAN relaxation of the stack in our DFT code, 10 runs (239 atoms): 242 to 901 s each on 16 vCPUs (Intel Xeon).", "melt, quench and vibrations of the glass with PET-MAD, on its energy's gradient, 6 runs (110 atoms): 4,054 to 4,277 s each on 4 vCPUs (AMD EPYC).", "r²SCAN relaxation of the glass in our DFT code, 6 runs (110 atoms): 140 to 361 s each on 16 vCPUs (AMD EPYC, Intel Xeon).", "levels of the glass in our DFT code, once with HSE06 and twice with dielectric-dependent PBE0, 6 runs (110 atoms): 184 to 586 s each on 16 vCPUs (AMD EPYC, Intel Xeon)."]}